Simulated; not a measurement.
{"formula": "Mn2PdS4", "space_group": "Fd-3m", "property": "magnetocrystalline anisotropy and orbital moments", "method": {"name": "r²SCAN with spin–orbit coupling, by second variation with a local stand-in for r²SCAN's exchange–correlation kernel in the spins' response", "program": "dft", "known_error": "We haven't tested its orbital moments against measurements."}, "notes": ["Orbital moments are means over a site's atoms, within atomic spheres, in second variation, and positive where parallel to the atom's spin.", "The finest k-mesh has 216 points, with 140 empty bands and a smearing of 0.1 eV.", "The remaining notes are on the crystal's structure and ground state.", "Without a U, r²SCAN can turn an insulating sulfide or selenide with moments into a metal, as r²SCAN did GaV₄S₈ in our tests, though most such metals had no gap in HSE06 either.", "r²SCAN can give a metal moments that are too large, or that the real one lacks, and can choose the wrong order."], "values": {"anisotropy_constant_MJ_per_m3": null, "spin_magnetisation_T": 0.57, "orbital_moments_μB": {"spins along a": {"Mn": -0.002, "Pd": 0.062}}}, "structure": {"origin_choice": 2, "cell": {"a": 9.98}, "sites": [["Mn", "16c", 0, 0, 0], ["Pd", "8b", 0.375, 0.375, 0.375], ["S", "32e", 0.2397, 0.2397, 0.2397]], "relaxed_in": "r²SCAN", "starting_structure": "a calculated one, made by putting other elements into a structure from the Materials Project or the Crystallography Open Database and relaxing it with the learned potential PET-OMat"}, "ground_state": {"method": "r²SCAN", "program": "dft", "energy_above_hull_meV_per_atom": 48, "magnetic_order": "ferrimagnetic"}, "notes_on_the_results": {"notes": ["Spin–orbit coupling is added to the collinear state by second variation. In r²SCAN the spin moments within atomic spheres are Mn 3.41, Pd −0.45, S −0.15 μB.", "The crystal and its order are cubic, so to second order in the coupling no direction is favoured. The fourth-order constant that is left isn't calculated. In a metal it is usually some hundredths of a MJ/m³, but can be much more where an atom has a large orbital moment."]}, "run_times": {"this_property": ["r²SCAN single point with force-theorem magnetic anisotropy (14 atoms, 6×6×6 k-mesh, spin-polarised): 27 s on 16 vCPUs (AMD EPYC)."]}}